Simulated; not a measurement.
{"material": "InP₃ on Ga₂AsP(001)", "family": "metallic compounds on III–V and II–VI semiconductors", "design": {"semiconductor": "Ga2AsP", "face": "(001)", "contact": "InP3"}, "name": "InP₃ on Ga₂AsP(001)", "semiconductor": "Ga2AsP", "semiconductor_face": "(001)", "contact": "InP3", "contact_structure": "relaxed from COD 1536650", "contact_space_group": "R-3m", "spin": "none, so any magnetic order is left out", "terminating_element": null, "segregated_element": null, "method": "Periodic cells of alternating semiconductor and contact, each with two interfaces and its own orientation of the contact, which takes the strain. The learned potential PET-MAD chose each cell's endings and arrangement. Our DFT code then relaxed all but the semiconductor's middle in r²SCAN (PAW, 480 eV). That build's own runs of the bulk crystals set its energies and levels against tables of the crystals' lattices, energies of formation and HSE06 band edges. Those tables and the comparison with measurements were made beforehand, with older builds of our DFT code. The potential searched cell 1 twice, on slabs with 6 and with 12 Å of the contact, and the first structure was kept unless the second was over 0.02 J/m² lower by that potential. A barrier joins r²SCAN's Fermi level to the bulk's HSE06 band edges through the electrostatic potential in that middle, with spin–orbit coupling in the valence edge. It and the interface energy are means of the cell's two interfaces. The interface energy is against the bulk semiconductor and the strained contact, whose strain energy is the learned potential's, at the chemical potentials given, which are in the middle of any range that is left free, and against the pure element for any added atoms. That with no reservoir has each cell at the potentials that favour it least, of those that the two crystals allow with the difference between the two mixed elements held as given. A relaxation has settled once its forces are under 0.12 eV/Å and the next step promises under 0.03 eV, or once they are under 0.35 eV/Å and two steps have gained under 0.03 eV.", "check_against_measurements": {"summary": "This method failed its comparison with measurements on such contacts. Against 47 published barriers of cleanly laid contacts on III–V crystals, nearly all pure metals and two on an antimony-covered face, it was 0.30 eV off (root mean square), and 0.19 eV too low on average. The difference between two contacts on one crystal was 0.22 eV off, which is worse than the 0.17 eV of predicting none, though the difference between two semiconductors under one metal did beat that. These compounds, the ordered alloys and interface energies are unchecked. So these values are this method's, and aren't known to be a real contact's.", "properties": {}}, "notes": ["arsenic's chemical potential is against its layers as r²SCAN relaxed them, which lie much further apart than in grey arsenic", "every interface is clean and at 0 K; the search lets the outer 3 to 4 Å of each crystal mix, which for a reactive metal can take up most or all of the contact, as that may be only 11 Å thick", "the search is short and can miss the lowest arrangement, and the barriers have no image lowering or band bending", "the k-mesh is shifted to leave out the zone's centre, so states at a band's very edge aren't sampled; a negative barrier means that the Fermi level lies in the band, and its size is rough", "VASP supplied the band edges' small steps from the k-mesh to the true extrema, and the spin–orbit shift", "the two mixed elements' chemical potentials differ as the energies of formation of GaAs and GaP do, or as nearly as the contact allows", "Ga₂AsP is an ordered crystal, which stands for the alloy with equal parts"], "caution": "Some of these results are doubtful; see the notes after them.", "electron_barrier_eV": 1.36, "hole_barrier_eV": 0.45, "hse06_band_gap_eV": 1.81, "interface_energy_J_per_m2": 0.65, "interface_energy_with_no_reservoir_J_per_m2": 0.66, "values_are": "means over the cells", "cells_without_a_result": 0, "barrier_standard_error_eV": 0.31, "barrier_standard_error_is": "from these cells' scatter", "chemical_potentials_against_the_elements_eV": {"Ga": -0.86, "As": -0.02, "P": -0.17, "In": -0.07}, "cells": [{"contact_face": "(11-23)", "contact_strains_percent": [1.8, -6.9], "area_angstrom2": 61.8, "formula": "As21Ga36In12P47", "electron_barrier_eV": 1.05, "hole_barrier_eV": 0.76, "interface_energy_J_per_m2": 0.57, "k_mesh": [6, 2, 1], "largest_force_eV_per_angstrom": 0.115, "relaxation_settled": true, "thickest_mixed_layer_angstrom": 0.0, "contact_atoms": 39, "contact_atoms_over_3.6_angstrom_from_the_semiconductors": 26, "structure_from_the_learned_potential": {"lattice_angstrom": [[-3.93, 3.931, 0.0], [-7.861, -7.861, 0.0], [-0.663, -3.778, 41.114]], "species": ["P", "In", "P", "P", "P", "P", "In", "In", "P", "P", "In", "In", "P", "P", "P", "P", "P", "P", "Ga", "Ga", "Ga", "Ga", "As", "As", "As", "As", "Ga", "Ga", "Ga", "Ga", "P", "P", "P", "P", "Ga", "Ga", "Ga", "Ga", "As", "As", "As", "As", "Ga", "Ga", "Ga", "Ga", "P", "P", "P", "P", "Ga", "Ga", "Ga", "Ga", "As", "As", "As", "As", "Ga", "Ga", "Ga", "Ga", "P", "P", "P", "P", "Ga", "Ga", "Ga", "Ga", "As", "As", "As", "As", "Ga", "Ga", "Ga", "Ga", "P", "P", "P", "P", "Ga", "Ga", "Ga", "Ga", "As", "As", "As", "As", "P", "As", "In", "In", "P", "P", "P", "P", "In", "P", "P", "In", "P", "P", "P", "P", "In", "P", "P", "In", "P", "P", "P", "P", "In", "P"], "cartesian_positions_angstrom": [[-7.489, -7.078, -18.247], [-5.859, -0.869, -18.137], [-9.863, -4.698, -18.063], [-3.885, -2.586, -17.451], [-8.335, -3.421, -17.105], [-2.38, -1.092, -16.894], [-6.122, -5.111, -16.624], [-2.571, 1.489, -16.162], [-4.625, -3.273, -15.521], [-5.098, 1.763, -15.439], [-6.232, -0.88, -15.105], [-8.96, -5.903, -13.895], [-6.316, -5.886, -13.686], [-2.362, -1.836, -13.617], [-5.963, -3.978, -12.645], [-5.898, 0.157, -12.602], [-9.808, -3.819, -12.481], [-1.851, -0.068, -12.392], [-4.002, -3.979, -11.292], [-3.928, 0.034, -11.194], [-7.786, -3.849, -11.162], [-11.697, -4.004, -11.054], [-3.98, -1.991, -9.828], [-7.882, -5.874, -9.757], [-7.838, -1.918, -9.73], [-3.902, 1.911, -9.664], [-2.016, -1.978, -8.336], [-9.83, -1.952, -8.321], [-5.885, -1.951, -8.3], [-9.793, -5.916, -8.252], [-9.825, -3.92, -6.96], [-5.895, -3.925, -6.962], [-5.898, 0.007, -6.959], [-1.966, -0.03, -6.953], [-7.861, -3.931, -5.61], [-7.861, -0.0, -5.61], [-3.93, -0.0, -5.61], [0.0, 0.0, -5.61], [-7.861, -1.965, -4.171], [-3.93, -1.965, -4.171], [-3.93, 1.965, -4.171], [-7.861, -5.896, -4.171], [-9.826, -1.965, -2.731], [-5.896, -1.965, -2.731], [-5.896, 1.965, -2.731], [-1.965, 1.965, -2.731], [-9.826, -3.931, -1.39], [-5.896, -3.931, -1.39], [-5.896, -0.0, -1.39], [-1.965, -0.0, -1.39], [-7.861, -3.931, -0.048], [-7.861, -0.0, -0.048], [-3.93, -0.0, -0.048], [0.0, 0.0, -0.048], [-7.861, -1.965, 1.39], [-3.93, -1.965, 1.39], [-3.93, 1.965, 1.39], [-7.861, -5.896, 1.39], [-9.826, -1.965, 2.83], [-5.896, -1.965, 2.83], [-5.896, 1.965, 2.83], [-1.965, 1.965, 2.83], [-9.826, -3.931, 4.172], [-5.896, -3.931, 4.172], [-5.896, -0.0, 4.172], [-1.965, -0.0, 4.172], [-7.861, -3.931, 5.513], [-7.861, -0.0, 5.513], [-3.93, -0.0, 5.513], [0.0, 0.0, 5.513], [-7.867, -1.953, 6.943], [-3.913, -1.954, 6.964], [-3.96, 1.951, 6.968], [-7.846, -5.908, 6.943], [-1.96, 1.896, 8.342], [-5.9, -1.916, 8.35], [-9.818, -1.977, 8.391], [-1.978, -1.932, 8.455], [-9.799, -4.021, 9.654], [-5.933, -3.86, 9.699], [-5.942, -0.006, 9.794], [-1.938, 0.032, 9.829], [-7.884, -4.042, 11.046], [-4.022, -3.942, 11.083], [-11.664, -3.978, 11.102], [-3.982, 0.152, 11.126], [-8.636, -2.037, 12.333], [-3.642, -1.888, 12.47], [-7.195, -5.938, 12.541], [-3.598, 1.994, 12.676], [-1.574, -1.132, 13.748], [-4.939, -1.767, 14.496], [-7.592, -1.987, 14.711], [-7.805, -7.11, 15.138], [-3.665, -3.38, 15.506], [-9.62, -5.009, 15.613], [-5.894, 1.909, 15.732], [-8.131, -3.695, 16.556], [-4.031, 0.165, 16.473], [-6.492, -5.185, 16.735], [-2.414, 1.949, 17.513], [-4.551, -3.813, 17.947], [-0.839, 0.449, 17.908], [-6.528, -1.67, 18.256], [-7.184, -6.038, 18.649], [-4.956, -0.303, 18.927], [-9.212, -3.907, 19.279], [-3.442, -1.837, 19.407], [-7.21, -2.459, 20.177], [-1.488, -0.38, 20.379], [-5.696, -4.0, 20.587], [-3.525, 1.772, 20.96], [-4.134, -2.65, 21.323], [-9.846, -4.751, 21.738], [-6.081, -0.537, 21.742], [-8.313, -6.307, 22.103]]}, "structure_relaxed_in_r2scan": {"lattice_angstrom": [[-3.93, 3.931, 0.0], [-7.861, -7.861, 0.0], [-0.68, -3.773, 41.028]], "species": ["P", "In", "P", "P", "P", "P", "In", "In", "P", "P", "In", "In", "P", "P", "P", "P", "P", "P", "Ga", "Ga", "Ga", "Ga", "As", "As", "As", "As", "Ga", "Ga", "Ga", "Ga", "P", "P", "P", "P", "Ga", "Ga", "Ga", "Ga", "As", "As", "As", "As", "Ga", "Ga", "Ga", "Ga", "P", "P", "P", "P", "Ga", "Ga", "Ga", "Ga", "As", "As", "As", "As", "Ga", "Ga", "Ga", "Ga", "P", "P", "P", "P", "Ga", "Ga", "Ga", "Ga", "As", "As", "As", "As", "Ga", "Ga", "Ga", "Ga", "P", "P", "P", "P", "Ga", "Ga", "Ga", "Ga", "As", "As", "As", "As", "P", "As", "In", "In", "P", "P", "P", "P", "In", "P", "P", "In", "P", "P", "P", "P", "In", "P", "P", "In", "P", "P", "P", "P", "In", "P"], "cartesian_positions_angstrom": [[-7.447, -7.119, -18.275], [-5.858, -0.975, -18.047], [-9.82, -4.766, -18.033], [-3.842, -2.652, -17.472], [-8.309, -3.502, -17.065], [-2.419, -1.078, -16.871], [-6.058, -5.158, -16.547], [-2.6, 1.481, -16.117], [-4.585, -3.303, -15.569], [-5.089, 1.84, -15.413], [-6.16, -0.756, -15.226], [-8.996, -5.891, -13.854], [-6.362, -5.885, -13.668], [-2.346, -1.795, -13.598], [-5.984, -3.957, -12.649], [-5.899, 0.159, -12.631], [-9.818, -3.806, -12.473], [-1.861, -0.043, -12.341], [-4.0, -3.967, -11.316], [-3.954, 0.04, -11.198], [-7.788, -3.852, -11.157], [-11.697, -3.99, -11.034], [-3.984, -1.99, -9.826], [-7.883, -5.864, -9.733], [-7.842, -1.906, -9.732], [-3.907, 1.913, -9.653], [-2.019, -1.977, -8.334], [-9.827, -1.942, -8.316], [-5.889, -1.952, -8.301], [-9.8, -5.916, -8.243], [-9.826, -3.916, -6.955], [-5.895, -3.919, -6.953], [-5.9, 0.006, -6.956], [-1.968, -0.029, -6.945], [-7.861, -3.931, -5.61], [-7.861, 0.0, -5.61], [-3.93, 0.0, -5.61], [0.0, 0.0, -5.61], [-7.861, -1.965, -4.171], [-3.93, -1.965, -4.171], [-3.93, 1.965, -4.171], [-7.861, -5.896, -4.171], [-9.826, -1.965, -2.731], [-5.896, -1.965, -2.731], [-5.896, 1.965, -2.731], [-1.965, 1.965, -2.731], [-9.826, -3.931, -1.39], [-5.896, -3.931, -1.39], [-5.896, 0.0, -1.39], [-1.965, 0.0, -1.39], [-7.861, -3.931, -0.048], [-7.861, 0.0, -0.048], [-3.93, 0.0, -0.048], [0.0, 0.0, -0.048], [-7.861, -1.965, 1.39], [-3.93, -1.965, 1.39], [-3.93, 1.965, 1.39], [-7.861, -5.896, 1.39], [-9.826, -1.965, 2.83], [-5.896, -1.965, 2.83], [-5.896, 1.965, 2.83], [-1.965, 1.965, 2.83], [-9.826, -3.931, 4.172], [-5.896, -3.931, 4.172], [-5.896, 0.0, 4.172], [-1.965, 0.0, 4.172], [-7.861, -3.931, 5.513], [-7.861, 0.0, 5.513], [-3.93, 0.0, 5.513], [0.0, 0.0, 5.513], [-7.876, -1.952, 6.939], [-3.92, -1.952, 6.967], [-3.968, 1.955, 6.967], [-7.86, -5.91, 6.939], [-1.973, 1.892, 8.355], [-5.914, -1.897, 8.364], [-9.833, -1.981, 8.391], [-1.986, -1.935, 8.474], [-9.814, -4.014, 9.652], [-5.971, -3.869, 9.658], [-5.964, 0.001, 9.798], [-1.958, 0.036, 9.83], [-7.888, -4.033, 11.042], [-4.09, -3.917, 11.06], [-11.681, -3.975, 11.108], [-4.003, 0.117, 11.168], [-8.656, -2.026, 12.322], [-3.611, -1.934, 12.458], [-7.187, -5.915, 12.544], [-3.582, 2.002, 12.675], [-1.495, -1.036, 13.809], [-4.938, -1.758, 14.458], [-7.567, -1.94, 14.703], [-7.767, -7.161, 15.123], [-3.66, -3.317, 15.525], [-9.53, -5.009, 15.577], [-5.872, 1.956, 15.764], [-8.089, -3.683, 16.545], [-4.047, 0.194, 16.463], [-6.448, -5.174, 16.816], [-2.371, 1.936, 17.445], [-4.516, -3.811, 17.941], [-0.798, 0.448, 17.92], [-6.533, -1.679, 18.24], [-7.175, -6.034, 18.708], [-4.954, -0.327, 18.911], [-9.195, -3.912, 19.263], [-3.44, -1.858, 19.44], [-7.207, -2.461, 20.16], [-1.459, -0.412, 20.327], [-5.689, -4.019, 20.594], [-3.514, 1.743, 20.861], [-4.136, -2.672, 21.347], [-9.846, -4.797, 21.677], [-6.11, -0.535, 21.742], [-8.309, -6.38, 22.063]]}}, {"contact_face": "(10-11)", "contact_strains_percent": [5.0, -1.6], "area_angstrom2": 61.8, "formula": "As19Ga36In10P49", "electron_barrier_eV": 1.67, "hole_barrier_eV": 0.14, "interface_energy_J_per_m2": 0.73, "k_mesh": [4, 4, 1], "largest_force_eV_per_angstrom": 0.083, "relaxation_settled": true, "thickest_mixed_layer_angstrom": 0.0, "contact_atoms": 40, "contact_atoms_over_3.6_angstrom_from_the_semiconductors": 32, "structure_from_the_learned_potential": {"lattice_angstrom": [[7.861, 0.0, 0.0], [0.0, 7.861, 0.0], [0.049, 1.164, 40.245]], "species": ["P", "P", "P", "P", "P", "In", "In", "P", "In", "P", "P", "P", "P", "P", "P", "Ga", "Ga", "Ga", "Ga", "As", "As", "As", "As", "Ga", "Ga", "Ga", "Ga", "P", "P", "P", "P", "Ga", "Ga", "Ga", "Ga", "As", "As", "As", "As", "Ga", "Ga", "Ga", "Ga", "P", "P", "P", "P", "Ga", "Ga", "Ga", "Ga", "As", "As", "As", "As", "Ga", "Ga", "Ga", "Ga", "P", "P", "P", "P", "Ga", "Ga", "Ga", "Ga", "As", "As", "As", "As", "Ga", "Ga", "Ga", "Ga", "P", "P", "P", "P", "Ga", "Ga", "Ga", "Ga", "As", "As", "P", "As", "In", "P", "In", "P", "P", "In", "P", "P", "P", "P", "P", "In", "In", "P", "P", "P", "P", "P", "P", "P", "P", "P", "P", "P", "P", "In", "In"], "cartesian_positions_angstrom": [[3.781, 7.614, -16.471], [4.262, 3.59, -16.4], [7.572, 3.613, -16.413], [0.362, 7.584, -16.335], [2.094, 6.188, -16.254], [1.938, 2.109, -16.05], [6.006, 5.98, -16.048], [5.926, 2.162, -16.175], [2.719, 5.847, -13.793], [2.63, 1.944, -13.54], [5.387, 5.904, -13.487], [5.797, 0.03, -12.628], [5.812, 3.911, -12.642], [2.005, 3.75, -12.432], [1.992, 0.138, -12.447], [7.732, 7.845, -11.261], [7.737, 3.952, -11.254], [4.014, 3.895, -11.102], [3.992, 0.024, -11.103], [7.81, 1.965, -9.801], [0.035, 5.898, -9.787], [3.93, 5.891, -9.712], [3.953, 1.961, -9.663], [5.92, 5.894, -8.324], [1.926, 1.965, -8.336], [1.969, 5.894, -8.298], [5.917, 1.964, -8.268], [5.907, -0.012, -6.948], [5.906, 3.939, -6.948], [1.953, 7.867, -6.961], [1.953, 3.922, -6.959], [0.0, 0.0, -5.61], [7.861, 3.931, -5.61], [3.93, 7.862, -5.61], [3.93, 3.931, -5.61], [0.0, 1.965, -4.171], [0.0, 5.896, -4.171], [3.93, 1.965, -4.171], [3.93, 5.896, -4.171], [5.896, 1.965, -2.731], [5.896, 5.896, -2.731], [1.965, 1.965, -2.731], [1.965, 5.896, -2.731], [5.896, 0.0, -1.39], [5.896, 3.931, -1.39], [1.965, 7.862, -1.39], [1.965, 3.931, -1.39], [0.0, 0.0, -0.048], [7.861, 3.931, -0.048], [3.93, 7.862, -0.048], [3.93, 3.931, -0.048], [0.0, 1.965, 1.39], [0.0, 5.896, 1.39], [3.93, 1.965, 1.39], [3.93, 5.896, 1.39], [5.896, 1.965, 2.83], [5.896, 5.896, 2.83], [1.965, 1.965, 2.83], [1.965, 5.896, 2.83], [5.896, 0.0, 4.172], [5.896, 3.931, 4.172], [1.965, 7.862, 4.172], [1.965, 3.931, 4.172], [0.0, 0.0, 5.513], [7.861, 3.931, 5.513], [3.93, 7.862, 5.513], [3.93, 3.931, 5.513], [-0.015, 1.962, 6.953], [-0.007, 5.902, 6.961], [3.95, 1.956, 6.918], [3.93, 5.902, 6.938], [1.99, 1.932, 8.344], [1.976, 5.939, 8.399], [5.877, 5.886, 8.417], [5.874, 1.97, 8.425], [1.988, 3.906, 9.623], [5.871, 7.854, 9.75], [5.84, 3.931, 9.772], [1.979, 0.04, 9.766], [0.06, 3.859, 10.965], [7.817, 7.828, 11.116], [3.81, 3.907, 11.125], [3.956, 0.064, 11.167], [0.446, 5.796, 12.354], [0.15, 1.964, 12.542], [3.804, 5.932, 12.486], [3.835, 2.015, 12.693], [6.059, 5.275, 13.385], [5.976, 2.571, 13.441], [2.979, 6.276, 14.928], [0.538, 6.709, 15.307], [1.993, 2.021, 16.057], [5.837, 2.042, 15.975], [5.834, 5.819, 15.956], [7.727, 4.783, 16.241], [4.23, 4.359, 16.265], [3.668, 0.612, 16.308], [0.312, 0.671, 16.536], [5.914, 6.698, 18.819], [2.042, 2.78, 18.727], [6.043, 3.014, 18.61], [2.018, 6.75, 18.733], [7.743, 4.488, 18.473], [3.696, 0.31, 18.488], [4.253, 4.344, 18.472], [0.325, 0.323, 18.688], [4.278, 5.03, 21.662], [0.385, 1.05, 21.698], [7.698, 5.033, 21.636], [3.786, 1.095, 21.582], [5.985, 6.43, 21.452], [2.061, 2.488, 21.406], [6.025, 2.662, 21.415], [2.074, 6.539, 21.331]]}, "structure_relaxed_in_r2scan": {"lattice_angstrom": [[7.861, 0.0, 0.0], [0.0, 7.861, 0.0], [0.04, 1.175, 40.254]], "species": ["P", "P", "P", "P", "P", "In", "In", "P", "In", "P", "P", "P", "P", "P", "P", "Ga", "Ga", "Ga", "Ga", "As", "As", "As", "As", "Ga", "Ga", "Ga", "Ga", "P", "P", "P", "P", "Ga", "Ga", "Ga", "Ga", "As", "As", "As", "As", "Ga", "Ga", "Ga", "Ga", "P", "P", "P", "P", "Ga", "Ga", "Ga", "Ga", "As", "As", "As", "As", "Ga", "Ga", "Ga", "Ga", "P", "P", "P", "P", "Ga", "Ga", "Ga", "Ga", "As", "As", "As", "As", "Ga", "Ga", "Ga", "Ga", "P", "P", "P", "P", "Ga", "Ga", "Ga", "Ga", "As", "As", "P", "As", "In", "P", "In", "P", "P", "In", "P", "P", "P", "P", "P", "In", "In", "P", "P", "P", "P", "P", "P", "P", "P", "P", "P", "P", "P", "In", "In"], "cartesian_positions_angstrom": [[3.769, 7.62, -16.478], [4.245, 3.598, -16.37], [7.578, 3.615, -16.365], [0.365, 7.583, -16.348], [2.1, 6.185, -16.259], [1.953, 2.106, -16.072], [5.997, 6.031, -16.054], [5.919, 2.164, -16.255], [2.73, 5.86, -13.778], [2.621, 1.939, -13.561], [5.388, 5.904, -13.503], [5.804, 0.028, -12.643], [5.816, 3.904, -12.669], [2.011, 3.751, -12.445], [1.997, 0.14, -12.444], [7.737, 7.838, -11.258], [7.741, 3.948, -11.266], [4.018, 3.891, -11.114], [4.001, 0.031, -11.107], [7.808, 1.964, -9.808], [0.027, 5.891, -9.785], [3.929, 5.89, -9.717], [3.954, 1.963, -9.66], [5.92, 5.893, -8.319], [1.92, 1.965, -8.331], [1.961, 5.892, -8.295], [5.924, 1.964, -8.262], [5.906, -0.013, -6.95], [5.906, 3.941, -6.949], [1.953, 7.867, -6.963], [1.953, 3.922, -6.961], [0.0, 0.0, -5.61], [7.861, 3.931, -5.61], [3.93, 7.862, -5.61], [3.93, 3.931, -5.61], [0.0, 1.965, -4.171], [0.0, 5.896, -4.171], [3.93, 1.965, -4.171], [3.93, 5.896, -4.171], [5.896, 1.965, -2.731], [5.896, 5.896, -2.731], [1.965, 1.965, -2.731], [1.965, 5.896, -2.731], [5.896, 0.0, -1.39], [5.896, 3.931, -1.39], [1.965, 7.862, -1.39], [1.965, 3.931, -1.39], [0.0, 0.0, -0.048], [7.861, 3.931, -0.048], [3.93, 7.862, -0.048], [3.93, 3.931, -0.048], [0.0, 1.965, 1.39], [0.0, 5.896, 1.39], [3.93, 1.965, 1.39], [3.93, 5.896, 1.39], [5.896, 1.965, 2.83], [5.896, 5.896, 2.83], [1.965, 1.965, 2.83], [1.965, 5.896, 2.83], [5.896, 0.0, 4.172], [5.896, 3.931, 4.172], [1.965, 7.862, 4.172], [1.965, 3.931, 4.172], [0.0, 0.0, 5.513], [7.861, 3.931, 5.513], [3.93, 7.862, 5.513], [3.93, 3.931, 5.513], [-0.018, 1.964, 6.965], [-0.004, 5.901, 6.97], [3.956, 1.959, 6.936], [3.934, 5.901, 6.954], [1.989, 1.926, 8.344], [1.977, 5.942, 8.404], [5.887, 5.887, 8.423], [5.882, 1.969, 8.439], [1.988, 3.904, 9.623], [5.878, 7.85, 9.768], [5.847, 3.937, 9.798], [1.981, 0.041, 9.771], [0.078, 3.853, 10.98], [7.838, 7.846, 11.111], [3.806, 3.893, 11.131], [3.952, 0.064, 11.166], [0.439, 5.818, 12.38], [0.167, 1.962, 12.571], [3.761, 5.927, 12.474], [3.824, 2.0, 12.71], [6.019, 5.267, 13.379], [5.973, 2.578, 13.43], [2.994, 6.271, 14.919], [0.563, 6.706, 15.312], [1.999, 2.016, 16.075], [5.852, 2.051, 15.958], [5.848, 5.838, 15.946], [7.727, 4.778, 16.231], [4.247, 4.384, 16.256], [3.684, 0.606, 16.27], [0.298, 0.686, 16.505], [5.886, 6.688, 18.876], [2.034, 2.792, 18.758], [6.032, 3.018, 18.594], [1.986, 6.762, 18.725], [7.73, 4.478, 18.448], [3.678, 0.31, 18.451], [4.25, 4.345, 18.458], [0.288, 0.322, 18.671], [4.263, 5.009, 21.699], [0.378, 1.061, 21.7], [7.699, 5.018, 21.688], [3.783, 1.094, 21.587], [5.976, 6.4, 21.505], [2.057, 2.49, 21.409], [6.014, 2.649, 21.376], [2.068, 6.528, 21.315]]}}], "notes_on_the_results": {"notes": ["along (001) this ordered alloy is a stack of pure planes, and the search tried only three of each face's four endings, so which parent compound's layer meets the contact, and a surplus of up to a plane, may come from that limit or from only a slight preference"]}, "run_times": ["structure search with the learned potential PET-MAD, 2 runs (114 to 117 atoms): 357 to 515 s each on 16 vCPUs (AMD EPYC, Intel Xeon).", "r²SCAN relaxation in our DFT code (114 atoms): 75 s on 16 vCPUs (AMD EPYC).", "r²SCAN single point in our DFT code (114 atoms): 316 s on 16 vCPUs (AMD EPYC).", "structure search with the learned potential PET-MAD (116 atoms): 861 s on 16 vCPUs (AMD EPYC).", "r²SCAN relaxation of a contact's cell in our DFT code (116 atoms): 213 s on 16 vCPUs (Intel Xeon).", "r²SCAN single point of a contact's cell in our DFT code (116 atoms): 420 s on 16 vCPUs (Intel Xeon).", "r²SCAN single point of the bulk semiconductor in our DFT code (4 atoms): 4 s on 16 vCPUs (AMD EPYC).", "r²SCAN single points of the bulk references in our DFT code, 6 runs (1 to 8 atoms): 4 to 20 s each on 8 vCPUs (AMD EPYC, Intel Xeon)."]}